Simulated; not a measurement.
{"formula": "PrNHCl", "space_group": "P6_3mc", "property": "band gap", "method": {"name": "HSE06, without phonons or spin–orbit coupling", "program": "our DFT code"}, "notes": ["HSE06's band edges were sought on its k-mesh, at points where the ground state's bands lie at or near their edges, and where its own levels pointed to a narrower gap. So a place that symmetry doesn't fix is usually taken from those bands, and is only rough.", "Real 4f levels can lie within the gap, and absorb light below it.", "Coordinates of k are in the reciprocal axes of the conventional cell.", "The remaining notes are on the crystal's structure and ground state.", "Pr is calculated as trivalent, with its 4f electrons held in the core, so their moment and levels are left out. Its PAW file is pslibrary's, regenerated with an added f projector that was set by agreement with VASP."], "values": {"band_gap_eV": 4.86, "gap_type": "indirect", "valence_top_at": "M", "conduction_bottom_at": "Γ", "least_direct_gap_eV": 4.95, "least_direct_gap_at": "near k = (0.33, 0.33, 0)"}, "structure": {"cell": {"a": 4.039, "c": 10.238}, "sites": [["Pr", "2b", "1/3", "2/3", 0], ["N", "2a", 0, 0, 0.0574], ["H", "2a", 0, 0, 0.1575], ["Cl", "2b", "1/3", "2/3", 0.3063]], "relaxed_in": "r²SCAN", "starting_structure": "a calculated one, made by putting other elements into a structure from the Materials Project or the Crystallography Open Database and relaxing it with the learned potential PET-OMat"}, "ground_state": {"method": "r²SCAN", "program": "our DFT code", "energy_above_hull_meV_per_atom": 0, "band_gap_eV": 4.05, "magnetic_order_without_4f_moments": "none"}, "notes_on_the_results": {"on_the_method": {"known_error": "In our tests on ten ionic halides to which it gave 4 to 6 eV, HSE06 was 1.1 to 2.6 eV narrower than the measured band gap."}}, "run_times": {"this_property": ["Our DFT code, HSE06 single point with band energies (8 atoms, 50 k-points, bands at 6 k-points): 46 s on 16 vCPUs (Intel Xeon)."]}}